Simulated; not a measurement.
{"formula": "NaCrSi2O6", "space_group": "C2/c", "property": "the elastic constants, and the bulk, shear and Young's moduli", "method": {"name": "small strains, starting from the crystal as relaxed in vdW-DF2", "program": "VASP 6.6.1", "run_in": "vdW-DF2", "as_run": ["VASP strained the relaxed crystal, in vdW-DF2."], "in_general": "The cell is strained slightly along each independent direction, its atoms are relaxed, and the elastic constants are read from the stresses, in the ground state's own method and magnetic order. The moduli are Hill's means for a dense polycrystal at 0 K. They say how a perfect crystal gives at first, and nothing of when it yields or breaks. Our DFT code, VASP or ABINIT gives the forces and stresses, and our own scripts fit the constants to them. Outside our DFT code they also relax the atoms, and they correct VASP's stress for its cutoff."}, "notes": ["VASP strained the relaxed crystal, in vdW-DF2."], "values": {"bulk_modulus_in_GPa": 116, "shear_modulus_in_GPa": 71, "Young's_modulus_in_GPa": 177}, "structure": {"cell": {"a": 9.805, "b": 8.862, "c": 5.382, "beta": 107.8}, "sites": [["Na", "4e", 0, 0.2031, 0.25], ["Cr", "4e", 0, 0.594, 0.25], ["Si", "8f", 0.2068, 0.0909, 0.7622], ["O", "8f", 0.1154, 0.4196, 0.1387], ["O", "8f", 0.1385, 0.2574, 0.6932], ["O", "8f", 0.1467, 0.0078, 0.9851]], "relaxed_in": "vdW-DF2", "starting_structure": "a measured one from the Crystallography Open Database"}, "notes_on_the_results": {"notes": ["Elastic constants in GPa (atoms relaxed under strains of about 1%, x along a and y in the plane of a and b): C₁₁ = 205, C₁₂ = 81.1, C₁₃ = 52.1, C₂₂ = 197, C₂₃ = 62.1, C₃₃ = 272, C₄₄ = 67.8, C₅₅ = 50.8, C₆₆ = 89.2, C₁₅ = 16.8, C₂₅ = 9.2, C₃₅ = 11.3, C₄₆ = −0.4.", "A polycrystal, by Hill's mean: bulk modulus 116 GPa, shear modulus 70.8 GPa, Young's modulus 177 GPa, Poisson's ratio 0.25."]}, "run_times": {"this_calculation": ["The learned potential PET-OMat, finite-difference Hessian to precondition DFT's relaxation, 9 runs (20 atoms): 12 to 14 s each on 4 vCPUs (AMD EPYC), summing to 1.9 min.", "VASP, vdW-DF2 relaxation in a fixed cell for the elastic constants, 9 runs (20 atoms, 90 k-points, spin-polarised): from 5.8 min (3 steps) to 10 min (4 steps) on 32 vCPUs (AMD EPYC), summing to 67 min.", "Together these used 36 vCPU-hours."]}}